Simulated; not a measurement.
{"formula": "TaVCr4", "space_group": "F-43m", "property": "electric field gradients and quadrupole couplings", "method": {"name": "r²SCAN", "program": "dft", "known_error": "In our tests on 74 crystals, 83 quadrupole couplings of various elements lay typically 10% from the measured ones, and within 25% four times in five, though small ones can be far off."}, "notes": ["The gradients are for atoms at rest. Vzz is the tensor's principal value of largest size. A coupling is the size of eQVzz/h, for the isotope's tabulated quadrupole moment Q (Stone, IAEA, INDC(NDS)-0833, 2021).", "Spin–orbit coupling is left out, which can move the gradients at and beside Ta. In our tests it moved some heavy elements' by next to nothing, and Bi's in Bi₂Se₃ by over half.", "The remaining notes are on the crystal's structure and ground state.", "r²SCAN puts the magnetic metals Cr, Fe and Co too low in energy beside many of their compounds, so one that has been made can seem unstable, most of all where that element is among its competing phases."], "values": {"sites": {"Ta": {"Vzz_1e21_V_per_m2": 0.0}, "V": {"Vzz_1e21_V_per_m2": 0.0}, "Cr": {"Vzz_1e21_V_per_m2": -1.82, "asymmetry": 0.0, "Vzz_axis": "along ⟨111⟩", "isotope": "53Cr", "quadrupole_coupling_size_MHz": 6.6, "highest_NQR_line_MHz": 3.3}}}, "structure": {"cell": {"a": 6.784}, "sites": [["Ta", "4a", 0, 0, 0], ["V", "4c", 0.25, 0.25, 0.25], ["Cr", "16e", 0.6247, 0.6247, 0.6247]], "relaxed_in": "r²SCAN", "starting_structure": "a calculated one from the Alexandria database"}, "ground_state": {"method": "r²SCAN", "program": "dft", "energy_above_hull_meV_per_atom": 205, "magnetic_order": "none"}, "notes_on_the_results": {"notes": ["Among the atoms of Cr, Vzz lies along 4 different directions.", "By Löwdin's projections, Cr's d orbitals hold 5.26 electrons, and dxy + dx²−y² − (dxz + dyz)/2 − dz² is −0.08, with z along the axis of Vzz. These counts move charge from anions to cations, so they compare only between sites with like neighbours, and to about 0.03 electron. A positive imbalance makes Vzz more positive, but uneven p orbitals, which aren't counted, often outweigh it."]}, "run_times": {"this_property": ["r²SCAN single point with electric field gradients, 2 runs (6 atoms): 15 s (13×13×13 k-mesh) and 26 s (17×17×17 k-mesh) on 4 vCPUs (Intel Xeon).", "r²SCAN single point (6 atoms, 11×11×11 k-mesh): 11 s on 4 vCPUs (Intel Xeon).", "Together these used 3.5 vCPU-minutes."]}}